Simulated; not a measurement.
{"step": "MoCl5* + Si* → MoCl4* + SiCl*", "face": "Mo(321)", "about": "Part of a network of reactions for the thermal atomic layer deposition of Mo on itself. The slab was cut from the crystal at rev-vdW-DF2's lattice (a = 3.149 Å), and is 8.2 Å thick, with its lowest 45% of atoms held. It has narrow (110) terraces, between close-packed steps. In rev-vdW-DF2's tests of this slab with Cl, CO and an adatom, a finer k-mesh than the energies' moved an energy of adsorption by up to 0.02 eV (0.9%), a wider cell (where the site was the same) by 0.010 eV (0.5%), and more held layers by 0.007 eV (0.4%), where the percentages are of those energies' mean size.", "method": "Plane-wave PAW DFT in our DFT code. rev-vdW-DF2 made the structures and vibrations, from starts that learned potentials proposed, and r²SCAN+rVV10, optB88-vdW and RPBE are single points on those structures. optB88-vdW is close kin to rev-vdW-DF2, so their agreement shows little, and RPBE has no dispersion, so it binds large fragments too weakly. A star marks what is adsorbed. Each fragment is alone in its cell on a clean face, where a film that grows is crowded and rough. Energies are electronic, with no zero-point energy unless they say so. The slab is Mo66, with its lowest 30 atoms held, in a cell of 1.11 nm² by 25 Å, with a dipole correction. Its k-mesh is 2×2 shifted for structures and 3×3 for energies, which are extrapolated from a Gaussian smearing of 0.2 eV. Each energy had a search for lower electronic states. rev-vdW-DF2's also tested for a magnet, and the other methods have spin only where it found one. Wavenumbers are with the slab held still, so by the reduced mass the stretch of a bond to one of its atoms is too low, by up to about half where that atom is much the lighter. Reactants and products are each at their lowest found, and apart, from runs that aren't among those timed here. For a metal complex that any cycle doses, a whole silane, H2, O2, O3 and N2O, that is only among the forms in which it lands from the gas. Atoms count as bonded within 1.22 times the sum of their covalent radii plus 0.1 Å, and hollows of different stacking aren't told apart.", "search": "The learned potential PET-MAD began 36 scans and 80 guesses with the bonds half made, and refined the lowest. Another learned potential climbed from 32 copies of the lowest tops. A second search began from a low pose of MoCl5* that DFT had relaxed. DFT tried 1 of the lowest paths, and a lower one may exist. Moves between sites and conformers are taken to be faster than the step. One calculator jumped between all these structures, which is the likely cause of any warning on its trajectory's energy.", "known_errors": ["Against 15 barriers of small molecules on Ru, Rh, Ir and NiAl, derived from measurements (three are those of functionals that match molecular beams, one of them RPBE), the mean absolute error was 0.41 eV (46% of the mean size) in rev-vdW-DF2, 0.50 (55%) in r²SCAN+rVV10, 0.35 (39%) in optB88-vdW and 0.16 (18%) in RPBE. On average rev-vdW-DF2 put the 7 from the gas 0.56 eV (77%) too low, the 5 splittings on the surface 0.29 eV (31%) too low and the 3 recombinations 0.28 eV (22%) too high. In rev-vdW-DF2, 29 differences between them of over 0.2 eV (0.87 on average) were 58% off, and 86% had the right sign. So rev-vdW-DF2 missed our pass mark (0.2 eV and 25%, with differences under 50% off and 85% right in sign). RPBE met it. Trends between faces are barely tested. No measured case had a halogen, a precursor or a large ligand, or was on Mo or a silicide.", "In all 26 whole reactions that were checked against tabulated enthalpies (of metal halides, carbonyls and RuO₄), all four methods put the way from the gaseous precursor to the film too far uphill, by a mean 1.6 to 1.9 eV a molecule (47% to 57% of the mean size). Their spread doesn't show this error, and how it's shared among the steps is unknown.", "A random 162 steps were searched again on PET-MAD alone, about three times as hard and from another seed. In rev-vdW-DF2 its top was over 0.1 eV lower (about 14% of a typical barrier) in 24, and that much higher in 11. Only 10 of the lower ones were converged saddles that lead to the products, and those were at most 0.5 eV lower.", "As a test of the program alone, VASP made r²SCAN+rVV10 single points on the same structures for 1099 steps of smaller fragments without spin. Its barriers differed from our DFT code's by a mean 0.004 eV (0.6% of their mean size), and by at most 0.03."], "outcome": "On the lowest proposed path DFT couldn't converge this step's saddle, so the barrier is only an estimate, which may be too high or too low. The top is no stationary point: DFT relaxed it with its reacting coordinates held where PET-MAD's path was highest, and with springs on any other bond within the adsorbate that was about to part. ", "reaction_energy_eV": {"rev-vdW-DF2": 0.24, "r²SCAN+rVV10": 0.26, "optB88-vdW": 0.15, "RPBE": -0.04, "range": "0.30 eV, 174% of their mean size (0.11 eV without RPBE)", "signs": "differ, but only by RPBE's"}, "in_rev-vdW-DF2": {"apart": {"MoCl5*": "Mo to 4 Mo; Cl to 2 Mo (×4)", "Si*": "Si to 6 Mo", "MoCl4*": "Mo to 4 Mo; Cl to 2 Mo (×3); Cl to 1 Mo", "SiCl*": "Si to 6 Mo"}, "at_the_top": {"bonds_to_the_slab_Å": {"Mo1–Mo(s)": [2.4, 2.44, 3.18, 3.46], "Cl2–Mo(s)": [2.45, 2.54], "Cl3–Mo(s)": [2.58, 2.6, 2.77], "Cl4–Mo(s)": [2.53], "Cl5–Mo(s)": [2.42, 2.51], "Si7–Mo(s)": [2.46, 2.5, 2.71, 2.97]}, "own_bonds_Å": {"Mo1–Cl2": 2.86, "Mo1–Cl3": 2.86, "Mo1–Cl4": 2.41, "Mo1–Cl5": 2.86, "Mo1–Cl6": 2.68, "Cl6–Si7": 2.49}, "bader_charge_e": -2.05, "bader_charges_e": {"Mo1": 0.81, "Cl2": -0.56, "Cl3": -0.6, "Cl4": -0.57, "Cl5": -0.56, "Cl6": -0.61, "Si7": 0.03}, "work_function_eV": {"clean": 4.45, "with_it": 4.95}, "d_band_centre_of_the_bonded_atoms_when_clean_eV": -0.18, "largest_move_of_a_slab_atom_Å": 0.25, "wavenumbers_cm-1": "98i 75i 25 50 80 107 115 129 138 141 149 172 175 194 209 214 226 249 260 278 312", "structure_Å": "Mo1 0.00 0.00 1.59; Cl2 -0.16 2.78 2.25; Cl3 -0.98 -2.63 1.06; Cl4 -2.39 0.33 1.73; Cl5 2.60 1.10 2.04; Cl6 1.36 -1.74 3.11; Si7 3.03 -2.57 1.45; Mo(s) -1.95 1.20 -0.62; Mo(s) 0.02 -0.73 -0.69; Mo(s) 1.00 1.76 0.22; Mo(s) 3.10 -0.23 0.08; Mo(s) -1.00 3.64 0.11; Mo(s) -0.94 -3.13 -1.49; Mo(s) -3.02 -3.85 0.04; Mo(s) 3.99 -4.43 -0.66; Mo(s) 2.04 -2.58 -0.80; Mo(s) 5.04 -2.06 0.06"}}, "run_times": ["a search for a fragment's poses with the learned potential PET-MAD (72 atoms): 1,555 s on 16 vCPUs (AMD EPYC).", "a search for a step's saddles with the learned potential PET-MAD, 2 runs (73 atoms): 1,335 to 1,894 s each on 16 vCPUs (AMD EPYC, Intel Xeon).", "rev-vdW-DF2 search for a saddle and its ends in our DFT code, with the learned potential PET-MAD choosing the steps, 2 runs (73 atoms): 2,472 to 4,254 s each on 16 vCPUs (AMD EPYC).", "rev-vdW-DF2 relaxation of a slab in our DFT code (66 atoms): 29 s on 16 vCPUs (AMD EPYC).", "rev-vdW-DF2 single point on a slab in our DFT code, with a search for lower electronic states, 3 runs (66 to 73 atoms): 16 to 603 s each on 16 vCPUs (AMD EPYC, Intel Xeon).", "r²SCAN+rVV10 single point on a slab in our DFT code, with a search for lower electronic states, 2 runs (66 to 73 atoms): 117 to 489 s each on 16 vCPUs (AMD EPYC, Intel Xeon).", "optB88-vdW single point on a slab in our DFT code, with a search for lower electronic states, 2 runs (66 to 73 atoms): 36 to 49 s each on 16 vCPUs (AMD EPYC).", "RPBE single point on a slab in our DFT code, with a search for lower electronic states, 2 runs (66 to 73 atoms): 34 to 37 s each on 16 vCPUs (AMD EPYC).", "searches for saddles and their ends with a learned potential, and not DFT (73 atoms): 26 s on one shared H100.", "rev-vdW-DF2 force constants of an adsorbate by finite differences in our DFT code, 2 runs (73 atoms): 374 to 467 s each on 16 vCPUs (AMD EPYC)."]}